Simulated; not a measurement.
{"formula": "Mg4IrPdSi2", "space_group": "P-6m2", "property": "phonon spectrum", "method": {"name": "harmonic phonons by finite displacements in r²SCAN", "program": "The DFT code for the forces and phonopy 4.13 for the interpolation, with our own scripts for the force constants and sums", "known_error": "In our tests on crystals that r²SCAN makes metals without moments, the entropy at 298 K was typically 2% from the measured one and at worst 13% too low (13 crystals), the highest optical frequency at Γ, without any longitudinal shift, typically 4% and at worst 14% (14), and the zone's boundary wasn't tested."}, "notes": ["The force constants are from frozen waves at 4 distinct wavevectors, on a superlattice that is at least 8 Å across.", "The electrons are smeared by 0.15 eV, which weakens any anomaly that comes from the Fermi surface.", "On a superlattice under 10 Å across the displacements may be off by 5% or more, since it has few of the long waves on which they rest.", "The sums over the modes are given whether or not the crystal survives to each temperature, and leave out anharmonicity, thermal expansion and the electrons' part.", "The k-points can move a metal's low modes far: in our tests a denser mesh raised one by half in one metal, and made a large imaginary one real in another.", "An instability that the Fermi surface causes between the calculated wavevectors could be missed, as could a weak one to a uniform strain.", "The Debye temperature is that of a Debye spectrum with the same mean frequency, and can lie far from the usual one, which rests on the sound waves.", "The dispersion's lines are in the reciprocal axes of the conventional cell, and run from Γ up to the wave that doubles the primitive cell. A point with * is interpolated, which is least sure for the lowest branches, and can make a real mode imaginary. On a superlattice under 10 Å across, a low mode with * can be off by half or more, as one was in our test of HfVGe.", "The values leave out spin–orbit coupling."], "structure": {"cell": {"a": 4.23, "c": 8.683}, "sites": [["Mg", "2g", 0, 0, 0.3328], ["Mg", "2h", "1/3", "2/3", 0.161], ["Ir", "1a", 0, 0, 0], ["Pd", "1d", "1/3", "2/3", 0.5], ["Si", "1e", "2/3", "1/3", 0], ["Si", "1f", "2/3", "1/3", 0.5]], "relaxed_in": "r²SCAN", "starting_structure": "a calculated one from the Open Quantum Materials Database"}, "values": {"has_imaginary_modes": false, "highest_frequency_cm-1": 394, "optical_frequencies_at_gamma_cm-1": [89, 89, 112, 168, 192, 192, 203, 203, 203, 254, 266, 267, 267, 284, 284, 304, 328, 328, 333, 350, 350], "frequencies_at_zone_boundary_cm-1": {"A": [55, 55, 67, 67, 76, 92, 186, 198, 198, 200, 200, 215, 248, 259, 273, 273, 276, 276, 315, 324, 331, 331, 349, 349], "M": [92, 107, 109, 116, 128, 140, 152, 159, 159, 173, 180, 202, 228, 243, 265, 289, 290, 296, 317, 337, 341, 360, 368, 394], "L": [102, 107, 111, 116, 136, 147, 154, 161, 164, 166, 170, 174, 236, 255, 276, 283, 289, 291, 322, 326, 347, 358, 379, 384]}, "dispersion_cm-1": {"(ζ, 0, 0)": {"ζ = 0": [0, 0, 0, 89, 89, 112, 168, 192, 192, 203, 203, 203, 254, 266, 267, 267, 284, 284, 304, 328, 328, 333, 350, 350], "ζ = 1/8*": [38, 40, 69, 94, 104, 106, 167, 177, 189, 197, 200, 212, 245, 258, 266, 267, 286, 296, 310, 324, 330, 341, 352, 355], "ζ = 1/4*": [71, 71, 98, 104, 119, 133, 152, 170, 182, 183, 191, 196, 245, 247, 265, 270, 291, 303, 309, 331, 335, 353, 356, 369], "ζ = 3/8*": [85, 98, 103, 113, 137, 145, 153, 155, 167, 176, 182, 194, 236, 243, 265, 283, 293, 295, 315, 336, 339, 359, 364, 386], "ζ = 1/2": [92, 107, 109, 116, 128, 140, 152, 159, 159, 173, 180, 202, 228, 243, 265, 289, 290, 296, 317, 337, 341, 360, 368, 394]}, "(ζ, ζ, 0)": {"ζ = 0": [0, 0, 0, 89, 89, 112, 168, 192, 192, 203, 203, 203, 254, 266, 267, 267, 284, 284, 304, 328, 328, 333, 350, 350], "ζ = 1/6*": [81, 84, 98, 110, 128, 140, 147, 161, 169, 182, 187, 214, 232, 236, 270, 280, 296, 305, 310, 311, 347, 355, 365, 369], "ζ = 1/4*": [95, 106, 113, 115, 127, 143, 150, 150, 165, 180, 186, 204, 209, 241, 277, 292, 297, 301, 305, 319, 351, 365, 372, 386], "ζ = 1/3*": [84, 110, 112, 129, 135, 137, 149, 156, 168, 183, 186, 189, 197, 253, 281, 287, 290, 298, 315, 323, 356, 358, 380, 390], "ζ = 1/2": [92, 107, 109, 116, 128, 140, 152, 159, 159, 173, 180, 202, 228, 243, 265, 289, 290, 296, 317, 337, 341, 360, 368, 394]}, "(0, 0, ζ)": {"ζ = 0": [0, 0, 0, 89, 89, 112, 168, 192, 192, 203, 203, 203, 254, 266, 267, 267, 284, 284, 304, 328, 328, 333, 350, 350], "ζ = 1/8*": [16, 16, 24, 87, 87, 110, 171, 193, 193, 203, 203, 204, 254, 265, 268, 268, 283, 283, 305, 328, 328, 332, 350, 350], "ζ = 1/4*": [32, 32, 46, 82, 82, 106, 177, 194, 194, 202, 202, 207, 253, 262, 269, 269, 281, 281, 308, 329, 329, 330, 349, 349], "ζ = 3/8*": [46, 46, 66, 74, 74, 98, 183, 196, 196, 201, 201, 212, 250, 260, 271, 271, 278, 278, 312, 326, 330, 330, 349, 349], "ζ = 1/2": [55, 55, 67, 67, 76, 92, 186, 198, 198, 200, 200, 215, 248, 259, 273, 273, 276, 276, 315, 324, 331, 331, 349, 349]}}, "density_of_states": {"bin_width_cm-1": 20, "percent_of_modes": [0, 0, 1, 2, 6, 9, 5, 8, 9, 6, 5, 4, 3, 6, 8, 7, 4, 7, 6, 2]}, "mean_frequency_cm-1": 225, "mean_frequency_by_element_cm-1": {"Mg": 244, "Ir": 121, "Pd": 134, "Si": 283}, "debye_temperature_of_the_mean_frequency_K": 431, "widest_gap_cm-1": 0, "zero_point_energy_meV_per_atom": 41.8, "vibrational_free_energy_meV_per_atom": {"50 K": 42, "100 K": 39, "200 K": 26, "298 K": 3, "600 K": -110, "1000 K": -317}, "vibrational_entropy_J_per_K_mol_atoms": {"50 K": 1.7, "100 K": 7.2, "200 K": 18.4, "298 K": 26.8, "600 K": 43.3, "1000 K": 55.8}, "isochoric_heat_capacity_J_per_K_mol_atoms": {"50 K": 4.3, "100 K": 12.0, "200 K": 19.8, "298 K": 22.3, "600 K": 24.3, "1000 K": 24.7}, "isochoric_specific_heat_at_298_K_J_per_g_K": 0.396, "mean_on_site_force_constant_N_per_m": {"Mg": 94, "Ir": 189, "Pd": 128, "Si": 145}, "rms_displacement_along_one_axis_at_298_K_Å": {"Mg": 0.092, "Ir": 0.062, "Pd": 0.074, "Si": 0.081}, "rms_displacement_along_one_axis_at_0_K_Å": {"Mg": 0.057, "Ir": 0.029, "Pd": 0.036, "Si": 0.05}, "rms_displacement_by_axis_at_298_K_Å": {"Mg": {"c": 0.087, "perpendicular to c": 0.094}, "Ir": {"c": 0.067, "perpendicular to c": 0.059}, "Pd": {"c": 0.08, "perpendicular to c": 0.07}, "Si": {"c": 0.1, "perpendicular to c": 0.069}}}, "ground_state": {"method": "r²SCAN", "program": "dft", "energy_above_hull_meV_per_atom": 5, "magnetic_order": "none"}, "notes_on_the_results": {"notes": ["The zone's boundary is listed only where a wave doubles the cell. The softest mode there has 76% of its kinetic energy on Ir and 15% on Mg, and moves the atoms mostly perpendicular to c.", "The spectrum has no gap wider than 6 cm⁻¹."]}, "run_times": {"this_property": ["r²SCAN single point (8 atoms, 864 k-points): 9 s on 4 vCPUs (AMD EPYC).", "r²SCAN single point, 32 runs: from 14 s (8 atoms, 864 k-points) to 1.9 min (16 atoms, 432 k-points) on 16 vCPUs, summing to 27 min.", "phonopy, phonon spectrum and thermal properties from given force constants (8 atoms): 2 s on 4 vCPUs (AMD EPYC).", "phonopy, phonon density of states from given force constants (8 atoms): 2 s on 4 vCPUs (AMD EPYC).", "phonopy, phonon dispersion from given force constants (8 atoms): 2 s on 4 vCPUs (AMD EPYC).", "Together these used 7.1 vCPU-hours."]}}